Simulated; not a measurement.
{"series": "RhCl(CO)* → RhCl* + CO*, on the clean faces of conductors", "what_changes": "the face", "about": "These values are gathered from the members' own records, and the series may have further members that aren't given here. A pair of members is compared in the methods that have both. The methods disagree on it if two put it in opposite orders, each by more than any stated margin, and it's otherwise too close to tell if one is within that margin. Signs are counted likewise. A percentage is null where the mean size is within the margin. Agreement between methods doesn't show that they're right.", "quantities": [{"quantity": "the reaction's energy, in eV", "methods_and_checks": ["Plane-wave PAW DFT. rev-vdW-DF2 made the structures and vibrations, from starts that learned potentials proposed, and r²SCAN+rVV10, optB88-vdW and RPBE are single points on those structures. optB88-vdW is close kin to rev-vdW-DF2, so their agreement shows little, and RPBE has no dispersion, so it binds large fragments too weakly. A star marks what is adsorbed. Each fragment is alone in its cell on a clean face, where a film that grows is crowded and rough. Energies are electronic, with no zero-point energy unless they say so. Against 9 binding energies of H, O and small molecules on Ru, Rh and Ir, derived from measurements, the mean absolute error was 0.33 eV (29% of the mean size) in rev-vdW-DF2, 0.49 (43%) in r²SCAN+rVV10, 0.33 (29%) in optB88-vdW and 0.29 (25%) in RPBE. In rev-vdW-DF2, all of them were too strong. RPBE's error is mostly that of NH₃ and two alkanes, which it binds too weakly or not at all. In rev-vdW-DF2, 7 differences between them of over 0.2 eV (0.61 on average) were 25% off, and 100% had the right sign. So rev-vdW-DF2 missed our pass mark (0.2 eV and 25%, with differences under 50% off and 85% right in sign). Trends between faces are barely tested. No measured case had a halogen, a precursor or a large ligand, or was on Mo or a compound. In all 26 whole reactions that were checked against tabulated enthalpies (of metal halides, carbonyls and RuO₄), all four methods put the way from the gaseous precursor to the film too far uphill, by a mean 1.6 to 1.9 eV a molecule (47% to 57% of the mean size). Their spread doesn't show this error, and how it's shared among the steps is unknown."], "members": [{"member": "MnP-type RhSi(011)", "rev-vdW-DF2": 0.61, "r²SCAN+rVV10": 0.7, "optB88-vdW": 0.59, "RPBE": 0.66}, {"member": "Rh(100)", "rev-vdW-DF2": 0.1, "r²SCAN+rVV10": 0.17, "optB88-vdW": 0.09, "RPBE": -0.09}, {"member": "Rh(111)", "rev-vdW-DF2": 0.47, "r²SCAN+rVV10": 0.51, "optB88-vdW": 0.5, "RPBE": 0.54}, {"member": "Rh(211)", "rev-vdW-DF2": -0.15, "r²SCAN+rVV10": -0.14, "optB88-vdW": -0.16, "RPBE": -0.23}, {"member": "RhAl(110)", "rev-vdW-DF2": 0.57, "r²SCAN+rVV10": 0.54, "optB88-vdW": 0.56, "RPBE": 0.47}], "agreement": {"margin": 0.05, "all methods but RPBE": {"on_each_member's_sign": {"agree": 5, "disagree": 0}, "on_each_pair's_order": {"agree": 8, "disagree": 0, "too_close_to_tell": 2}}, "all methods": {"on_each_member's_sign": {"agree": 4, "disagree": 1}, "on_each_pair's_order": {"agree": 8, "disagree": 1, "too_close_to_tell": 1}}, "r²SCAN+rVV10 against rev-vdW-DF2": {"on_each_member's_sign": {"agree": 5, "disagree": 0}, "on_each_pair's_order": {"agree": 8, "disagree": 0, "too_close_to_tell": 2}, "mean_difference": 0.036, "mean_absolute_difference_as_percent_of_the_mean_size": 12.6, "mean_absolute_difference_in_changes_between_members_as_percent_of_their_mean_size": 15.1}, "optB88-vdW against rev-vdW-DF2": {"on_each_member's_sign": {"agree": 5, "disagree": 0}, "on_each_pair's_order": {"agree": 9, "disagree": 0, "too_close_to_tell": 1}, "mean_difference": -0.004, "mean_absolute_difference_as_percent_of_the_mean_size": 4.2, "mean_absolute_difference_in_changes_between_members_as_percent_of_their_mean_size": 5.0}, "RPBE against rev-vdW-DF2": {"on_each_member's_sign": {"agree": 4, "disagree": 1}, "on_each_pair's_order": {"agree": 8, "disagree": 1, "too_close_to_tell": 1}, "mean_difference": -0.05, "mean_absolute_difference_as_percent_of_the_mean_size": 25.8, "mean_absolute_difference_in_changes_between_members_as_percent_of_their_mean_size": 33.7}}}, {"quantity": "the barrier, as the rise from the reactants to the highest of them, the top and the products, in eV", "methods_and_checks": ["Plane-wave PAW DFT. rev-vdW-DF2 made the structures and vibrations, from starts that learned potentials proposed, and r²SCAN+rVV10, optB88-vdW and RPBE are single points on those structures. optB88-vdW is close kin to rev-vdW-DF2, so their agreement shows little, and RPBE has no dispersion, so it binds large fragments too weakly. A star marks what is adsorbed. Each fragment is alone in its cell on a clean face, where a film that grows is crowded and rough. Energies are electronic, with no zero-point energy unless they say so. Against 15 barriers of small molecules on Ru, Rh, Ir and NiAl, derived from measurements (three are those of functionals that match molecular beams, one of them RPBE), the mean absolute error was 0.41 eV (46% of the mean size) in rev-vdW-DF2, 0.50 (55%) in r²SCAN+rVV10, 0.35 (39%) in optB88-vdW and 0.16 (18%) in RPBE. On average rev-vdW-DF2 put the 7 from the gas 0.56 eV (77%) too low, the 5 splittings on the surface 0.29 eV (31%) too low and the 3 recombinations 0.28 eV (22%) too high. In rev-vdW-DF2, 29 differences between them of over 0.2 eV (0.87 on average) were 58% off, and 86% had the right sign. So rev-vdW-DF2 missed our pass mark (0.2 eV and 25%, with differences under 50% off and 85% right in sign). RPBE met it. Trends between faces are barely tested. No measured case had a halogen, a precursor or a large ligand, or was on Mo or a silicide. In all 26 whole reactions that were checked against tabulated enthalpies (of metal halides, carbonyls and RuO₄), all four methods put the way from the gaseous precursor to the film too far uphill, by a mean 1.6 to 1.9 eV a molecule (47% to 57% of the mean size). Their spread doesn't show this error, and how it's shared among the steps is unknown."], "members": [{"member": "MnP-type RhSi(011)", "rev-vdW-DF2": 0.98, "r²SCAN+rVV10": 1.0, "optB88-vdW": 0.94, "RPBE": 0.83}, {"member": "Rh(100)", "rev-vdW-DF2": 0.39, "r²SCAN+rVV10": 0.36, "optB88-vdW": 0.39, "RPBE": 0.41}, {"member": "Rh(111)", "rev-vdW-DF2": 0.49, "r²SCAN+rVV10": 0.51, "optB88-vdW": 0.53, "RPBE": 0.63}, {"member": "Rh(211)", "rev-vdW-DF2": 0.28, "r²SCAN+rVV10": 0.3, "optB88-vdW": 0.22, "RPBE": 0.23}, {"member": "RhAl(110)", "rev-vdW-DF2": 0.88, "r²SCAN+rVV10": 0.84, "optB88-vdW": 0.89, "RPBE": 0.93}], "agreement": {"margin": 0.05, "all methods but RPBE": {"on_each_member's_sign": {"agree": 5, "disagree": 0}, "on_each_pair's_order": {"agree": 9, "disagree": 0, "too_close_to_tell": 1}}, "all methods": {"on_each_member's_sign": {"agree": 5, "disagree": 0}, "on_each_pair's_order": {"agree": 9, "disagree": 1}}, "r²SCAN+rVV10 against rev-vdW-DF2": {"on_each_member's_sign": {"agree": 5, "disagree": 0}, "on_each_pair's_order": {"agree": 10, "disagree": 0}, "mean_difference": -0.002, "mean_absolute_difference_as_percent_of_the_mean_size": 4.3, "mean_absolute_difference_in_changes_between_members_as_percent_of_their_mean_size": 9.0}, "optB88-vdW against rev-vdW-DF2": {"on_each_member's_sign": {"agree": 5, "disagree": 0}, "on_each_pair's_order": {"agree": 9, "disagree": 0, "too_close_to_tell": 1}, "mean_difference": -0.01, "mean_absolute_difference_as_percent_of_the_mean_size": 5.0, "mean_absolute_difference_in_changes_between_members_as_percent_of_their_mean_size": 13.2}, "RPBE against rev-vdW-DF2": {"on_each_member's_sign": {"agree": 5, "disagree": 0}, "on_each_pair's_order": {"agree": 9, "disagree": 1}, "mean_difference": 0.002, "mean_absolute_difference_as_percent_of_the_mean_size": 13.6, "mean_absolute_difference_in_changes_between_members_as_percent_of_their_mean_size": 36.0}}}]}